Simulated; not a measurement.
{"material": "amorphous Ti₀.₇Si₀.₃O₂ on 4H-SiC", "family": "amorphous insulators on GaN and silicon carbide", "design": {"channel": "4H-SiC", "host": "Ti", "guest": "Si", "share": 0.3, "nitrogen": 0}, "what": "one periodic stack of amorphous Ti₀.₇Si₀.₃O₂ and 4H-SiC(0001), with two interfaces", "formula": "Ti23C120H24O78Si130", "method": "Quenched from the melt with the learned potential PET-MAD, and partly relaxed in r²SCAN with the channel's inner planes held. The barriers use this stack's line-up, HSE06 edges for the channel, and dielectric-dependent PBE0 edges for the vibrating glass. The channel is two mirrored halves, whose backs are capped with hydrogen and face each other across a gap.", "check_against_measurements": {"summary": "Barriers for holes were compared with 18 photoemission values from three groups, mostly of simple oxides on GaN. A change of insulator within one group's values was 0.63 eV off, against 1.03 eV for predicting no change, but among the metal oxides alone it was hardly better than predicting no change. Barriers for electrons failed the same check (1.6 eV off, no better than no change), and oxynitrides, the interface's own dipole and the other properties are unchecked.", "properties": {"barrier for holes": {"bar": "missed, with an error in a change of 0.63 eV, where 0.5 was allowed and predicting no change gives 1.03", "least_change_taken_as_resolved": "0.65 eV"}}, "failed": {"barrier for electrons": "an error in a change of 1.63 eV, against a bar of 0.50 and 1.60 for predicting no change"}}, "known_limit": "Against 12 measured cases on GaN and SiC, ten of this method's conduction edges were within about 0.8 eV, as often high as low. MgO's was about 3 eV too low, and that of an oxide of Al and Ti 1.5 eV too high. So a change in the barrier for electrons between insulators was no better than predicting none.", "caveats": ["By our own rule, a cell is partly crystallised if its cations' strongest Bragg peak is over half a perfect crystal's. Glassy ones have 0.15 to 0.4 of it, and some lie between.", "The hybrid's gaps of these glasses can miss those of real films by about 2 eV either way. Silica's is 9.9 eV against a measured 8.9 (Afanas'ev and Stesmans, 2000), and MgO's barriers on GaN are 2.3 eV for holes and 0.1 for electrons, against a measured 1.2 and 2.8 (Supardan and colleagues, 2019)."], "quench_ps": 13.8, "partly_crystallised": false, "strongest_bragg_peak_of_the_cations": 0.234, "barriers_ev": {"electrons": 0.324, "holes": 2.431}, "r2scan_gap_at_one_k_point_ev": 2.025, "largest_force_left_ev_angstrom": 0.102, "structure_from_learned_potential": {"lattice_angstrom": [[9.228, 5.328, 0.0], [-9.228, 5.328, 0.0], [0.0, 0.0, 45.712]], "sites_fractional": [["Si", 0.9945, 0.5011, 0.5975], ["Si", 0.1622, 0.8285, 0.6016], ["Si", 0.004, 0.0074, 0.6021], ["Si", 0.1696, 0.343, 0.6002], ["Si", 0.3363, 0.6683, 0.5981], ["Si", 0.3291, 0.1699, 0.6023], ["Si", 0.5027, 0.5024, 0.5976], ["Si", 0.6668, 0.8316, 0.5993], ["Si", 0.5029, 0.0015, 0.6009], ["Si", 0.6653, 0.3382, 0.5981], ["Si", 0.8324, 0.6696, 0.5983], ["Si", 0.8335, 0.1779, 0.601], ["C", 0.1661, 0.6666, 0.5858], ["C", 0.3317, 0.0002, 0.589], ["C", 0.1665, 0.1728, 0.5867], ["C", 0.3353, 0.5021, 0.5848], ["C", 0.502, 0.8362, 0.5859], ["C", 0.4962, 0.3319, 0.5859], ["C", 0.668, 0.6691, 0.5837], ["C", 0.834, 0.0059, 0.5886], ["C", 0.6654, 0.1693, 0.5858], ["C", 0.8315, 0.5038, 0.584], ["C", 0.0011, 0.8381, 0.587], ["C", 0.001, 0.337, 0.5857], ["Si", 0.1665, 0.6669, 0.5444], ["Si", 0.3328, 0.0001, 0.5458], ["Si", 0.1666, 0.1679, 0.5452], ["Si", 0.3334, 0.4999, 0.544], ["Si", 0.5005, 0.834, 0.5445], ["Si", 0.4987, 0.3324, 0.5445], ["Si", 0.667, 0.667, 0.5435], ["Si", 0.8338, 0.0015, 0.5456], ["Si", 0.6663, 0.1666, 0.5446], ["Si", 0.8328, 0.5008, 0.5436], ["Si", 0.0005, 0.8347, 0.5451], ["Si", 0.0002, 0.3334, 0.5444], ["C", 0.1667, 0.5, 0.5308], ["C", 0.3333, 0.8333, 0.5308], ["C", 0.1667, 1.0, 0.5308], ["C", 0.3333, 0.3333, 0.5308], ["C", 0.5, 0.6667, 0.5308], ["C", 0.5, 0.1667, 0.5308], ["C", 0.6667, 0.5, 0.5308], ["C", 0.8333, 0.8333, 0.5308], ["C", 0.6667, 1.0, 0.5308], ["C", 0.8333, 0.3333, 0.5308], ["C", 0.0, 0.6667, 0.5308], ["C", 0.0, 0.1667, 0.5308], ["Si", 0.1667, 0.5, 0.4893], ["Si", 0.3333, 0.8333, 0.4893], ["Si", 0.1667, 1.0, 0.4893], ["Si", 0.3333, 0.3333, 0.4893], ["Si", 0.5, 0.6667, 0.4893], ["Si", 0.5, 0.1667, 0.4893], ["Si", 0.6667, 0.5, 0.4893], ["Si", 0.8333, 0.8333, 0.4893], ["Si", 0.6667, 1.0, 0.4893], ["Si", 0.8333, 0.3333, 0.4893], ["Si", 0.0, 0.6667, 0.4893], ["Si", 0.0, 0.1667, 0.4893], ["C", 0.1667, 0.6667, 0.4755], ["C", 0.3333, 0.0, 0.4755], ["C", 0.1667, 0.1667, 0.4755], ["C", 0.3333, 0.5, 0.4755], ["C", 0.5, 0.8333, 0.4755], ["C", 0.5, 0.3333, 0.4755], ["C", 0.6667, 0.6667, 0.4755], ["C", 0.8333, 0.0, 0.4755], ["C", 0.6667, 0.1667, 0.4755], ["C", 0.8333, 0.5, 0.4755], ["C", 0.0, 0.8333, 0.4755], ["C", 0.0, 0.3333, 0.4755], ["Si", 0.1667, 0.6667, 0.4342], ["Si", 0.3333, 0.0, 0.4342], ["Si", 0.1667, 0.1667, 0.4342], ["Si", 0.3333, 0.5, 0.4342], ["Si", 0.5, 0.8333, 0.4342], ["Si", 0.5, 0.3333, 0.4342], ["Si", 0.6667, 0.6667, 0.4342], ["Si", 0.8333, 0.0, 0.4342], ["Si", 0.6667, 0.1667, 0.4342], ["Si", 0.8333, 0.5, 0.4342], ["Si", 0.0, 0.8333, 0.4342], ["Si", 0.0, 0.3333, 0.4342], ["C", 1.0, 0.5, 0.4206], ["C", 0.1667, 0.8333, 0.4206], ["C", 0.0, 0.0, 0.4206], ["C", 0.1667, 0.3333, 0.4206], ["C", 0.3333, 0.6667, 0.4206], ["C", 0.3333, 0.1667, 0.4206], ["C", 0.5, 0.5, 0.4206], ["C", 0.6667, 0.8333, 0.4206], ["C", 0.5, 1.0, 0.4206], ["C", 0.6667, 0.3333, 0.4206], ["C", 0.8333, 0.6667, 0.4206], ["C", 0.8333, 0.1667, 0.4206], ["Si", 1.0, 0.5, 0.3792], ["Si", 0.1667, 0.8333, 0.3792], ["Si", 0.0, 0.0, 0.3792], ["Si", 0.1667, 0.3333, 0.3792], ["Si", 0.3333, 0.6667, 0.3792], ["Si", 0.3333, 0.1667, 0.3792], ["Si", 0.5, 0.5, 0.3792], ["Si", 0.6667, 0.8333, 0.3792], ["Si", 0.5, 1.0, 0.3792], ["Si", 0.6667, 0.3333, 0.3792], ["Si", 0.8333, 0.6667, 0.3792], ["Si", 0.8333, 0.1667, 0.3792], ["C", 0.1667, 0.6667, 0.3654], ["C", 0.3333, 0.0, 0.3654], ["C", 0.1667, 0.1667, 0.3654], ["C", 0.3333, 0.5, 0.3654], ["C", 0.5, 0.8333, 0.3654], ["C", 0.5, 0.3333, 0.3654], ["C", 0.6667, 0.6667, 0.3654], ["C", 0.8333, 0.0, 0.3654], ["C", 0.6667, 0.1667, 0.3654], ["C", 0.8333, 0.5, 0.3654], ["C", 0.0, 0.8333, 0.3654], ["C", 0.0, 0.3333, 0.3654], ["H", 0.1667, 0.6667, 0.342], ["H", 0.3333, 0.0, 0.342], ["H", 0.1667, 0.1667, 0.342], ["H", 0.3333, 0.5, 0.342], ["H", 0.5, 0.8333, 0.342], ["H", 0.5, 0.3333, 0.342], ["H", 0.6667, 0.6667, 0.342], ["H", 0.8333, 0.0, 0.342], ["H", 0.6667, 0.1667, 0.342], ["H", 0.8333, 0.5, 0.342], ["H", 0.0, 0.8333, 0.342], ["H", 0.0, 0.3333, 0.342], ["Si", 0.0009, 0.501, 0.0003], ["Si", 0.1676, 0.8375, 1.0], ["Si", 0.0081, 0.0009, 0.9996], ["Si", 0.1658, 0.3369, 0.0002], ["Si", 0.3361, 0.6747, 0.9995], ["Si", 0.3347, 0.1704, 0.0014], ["Si", 0.4983, 0.501, 0.0013], ["Si", 0.6679, 0.8364, 0.9984], ["Si", 0.5034, 0.0061, 0.0], ["Si", 0.6653, 0.3341, 0.9994], ["Si", 0.8273, 0.6624, 0.9983], ["Si", 0.8396, 0.1734, 0.9989], ["C", 0.1672, 0.6702, 0.0131], ["C", 0.3347, 0.0028, 0.0144], ["C", 0.1689, 0.1714, 0.0141], ["C", 0.3328, 0.5044, 0.0131], ["C", 0.5036, 0.8389, 0.0134], ["C", 0.5009, 0.3351, 0.0145], ["C", 0.666, 0.6693, 0.0134], ["C", 0.8377, 0.0032, 0.0115], ["C", 0.6707, 0.1703, 0.0131], ["C", 0.8326, 0.5, 0.0129], ["C", 0.9969, 0.8292, 0.0132], ["C", 0.0013, 0.3361, 0.015], ["Si", 0.1667, 0.6674, 0.0548], ["Si", 0.3335, 0.0002, 0.0553], ["Si", 0.1669, 0.1676, 0.0552], ["Si", 0.333, 0.5009, 0.0549], ["Si", 0.5008, 0.8343, 0.0548], ["Si", 0.5002, 0.3334, 0.0554], ["Si", 0.6669, 0.6677, 0.0548], ["Si", 0.8341, 0.0006, 0.0541], ["Si", 0.6677, 0.1675, 0.0548], ["Si", 0.8331, 0.5, 0.0547], ["Si", 0.999, 0.8319, 0.0547], ["Si", 0.9999, 0.3335, 0.0554], ["C", 0.1667, 0.5, 0.0687], ["C", 0.3333, 0.8333, 0.0687], ["C", 0.1667, 1.0, 0.0687], ["C", 0.3333, 0.3333, 0.0687], ["C", 0.5, 0.6667, 0.0687], ["C", 0.5, 0.1667, 0.0687], ["C", 0.6667, 0.5, 0.0687], ["C", 0.8333, 0.8333, 0.0687], ["C", 0.6667, 1.0, 0.0687], ["C", 0.8333, 0.3333, 0.0687], ["C", 0.0, 0.6667, 0.0687], ["C", 0.0, 0.1667, 0.0687], ["Si", 0.1667, 0.5, 0.1102], ["Si", 0.3333, 0.8333, 0.1102], ["Si", 0.1667, 1.0, 0.1102], ["Si", 0.3333, 0.3333, 0.1102], ["Si", 0.5, 0.6667, 0.1102], ["Si", 0.5, 0.1667, 0.1102], ["Si", 0.6667, 0.5, 0.1102], ["Si", 0.8333, 0.8333, 0.1102], ["Si", 0.6667, 1.0, 0.1102], ["Si", 0.8333, 0.3333, 0.1102], ["Si", 0.0, 0.6667, 0.1102], ["Si", 0.0, 0.1667, 0.1102], ["C", 0.1667, 0.6667, 0.124], ["C", 0.3333, 0.0, 0.124], ["C", 0.1667, 0.1667, 0.124], ["C", 0.3333, 0.5, 0.124], ["C", 0.5, 0.8333, 0.124], ["C", 0.5, 0.3333, 0.124], ["C", 0.6667, 0.6667, 0.124], ["C", 0.8333, 0.0, 0.124], ["C", 0.6667, 0.1667, 0.124], ["C", 0.8333, 0.5, 0.124], ["C", 0.0, 0.8333, 0.124], ["C", 0.0, 0.3333, 0.124], ["Si", 0.1667, 0.6667, 0.1653], ["Si", 0.3333, 0.0, 0.1653], ["Si", 0.1667, 0.1667, 0.1653], ["Si", 0.3333, 0.5, 0.1653], ["Si", 0.5, 0.8333, 0.1653], ["Si", 0.5, 0.3333, 0.1653], ["Si", 0.6667, 0.6667, 0.1653], ["Si", 0.8333, 0.0, 0.1653], ["Si", 0.6667, 0.1667, 0.1653], ["Si", 0.8333, 0.5, 0.1653], ["Si", 0.0, 0.8333, 0.1653], ["Si", 0.0, 0.3333, 0.1653], ["C", 1.0, 0.5, 0.1789], ["C", 0.1667, 0.8333, 0.1789], ["C", 0.0, 0.0, 0.1789], ["C", 0.1667, 0.3333, 0.1789], ["C", 0.3333, 0.6667, 0.1789], ["C", 0.3333, 0.1667, 0.1789], ["C", 0.5, 0.5, 0.1789], ["C", 0.6667, 0.8333, 0.1789], ["C", 0.5, 1.0, 0.1789], ["C", 0.6667, 0.3333, 0.1789], ["C", 0.8333, 0.6667, 0.1789], ["C", 0.8333, 0.1667, 0.1789], ["Si", 1.0, 0.5, 0.2203], ["Si", 0.1667, 0.8333, 0.2203], ["Si", 0.0, 0.0, 0.2203], ["Si", 0.1667, 0.3333, 0.2203], ["Si", 0.3333, 0.6667, 0.2203], ["Si", 0.3333, 0.1667, 0.2203], ["Si", 0.5, 0.5, 0.2203], ["Si", 0.6667, 0.8333, 0.2203], ["Si", 0.5, 1.0, 0.2203], ["Si", 0.6667, 0.3333, 0.2203], ["Si", 0.8333, 0.6667, 0.2203], ["Si", 0.8333, 0.1667, 0.2203], ["C", 0.1667, 0.6667, 0.2341], ["C", 0.3333, 0.0, 0.2341], ["C", 0.1667, 0.1667, 0.2341], ["C", 0.3333, 0.5, 0.2341], ["C", 0.5, 0.8333, 0.2341], ["C", 0.5, 0.3333, 0.2341], ["C", 0.6667, 0.6667, 0.2341], ["C", 0.8333, 0.0, 0.2341], ["C", 0.6667, 0.1667, 0.2341], ["C", 0.8333, 0.5, 0.2341], ["C", 0.0, 0.8333, 0.2341], ["C", 0.0, 0.3333, 0.2341], ["H", 0.1667, 0.6667, 0.2575], ["H", 0.3333, 0.0, 0.2575], ["H", 0.1667, 0.1667, 0.2575], ["H", 0.3333, 0.5, 0.2575], ["H", 0.5, 0.8333, 0.2575], ["H", 0.5, 0.3333, 0.2575], ["H", 0.6667, 0.6667, 0.2575], ["H", 0.8333, 0.0, 0.2575], ["H", 0.6667, 0.1667, 0.2575], ["H", 0.8333, 0.5, 0.2575], ["H", 0.0, 0.8333, 0.2575], ["H", 0.0, 0.3333, 0.2575], ["O", 0.1424, 0.828, 0.8404], ["O", 0.3132, 0.1865, 0.8665], ["O", 0.0212, 0.3644, 0.9153], ["O", 0.3644, 0.5161, 0.6798], ["Ti", 0.1712, 0.2185, 0.8486], ["O", 0.6445, 0.328, 0.9636], ["Ti", 0.5149, 0.1733, 0.9365], ["Ti", 0.9879, 0.8587, 0.7211], ["O", 0.6643, 0.7998, 0.6344], ["O", 0.7992, 0.3547, 0.7451], ["O", 0.3696, 0.8748, 0.87], ["Si", 0.2613, 0.5267, 0.6564], ["O", 0.1814, 0.374, 0.6364], ["O", 0.0245, 0.025, 0.6376], ["O", 0.2174, 0.728, 0.914], ["Ti", 0.4977, 0.9465, 0.7354], ["Ti", 0.8022, 0.1945, 0.7643], ["O", 0.5572, 0.1544, 0.8489], ["O", 0.5572, 0.421, 0.85], ["Ti", 0.4856, 0.4105, 0.8127], ["O", 0.1189, 0.0039, 0.8033], ["Ti", 0.8947, 0.5521, 0.725], ["O", 0.9507, 0.1567, 0.7611], ["O", 0.0758, 0.557, 0.8706], ["O", 0.3341, 0.015, 0.9256], ["O", 0.306, 0.8425, 0.7427], ["Si", 0.0094, 0.3472, 0.95], ["O", 0.3645, 0.0014, 0.805], ["O", 0.0356, 0.1811, 0.687], ["O", 0.2903, 0.2971, 0.8138], ["Ti", 0.4586, 0.6404, 0.7652], ["O", 0.3415, 0.7009, 0.9643], ["O", 0.4804, 0.9339, 0.6945], ["O", 0.6651, 0.8379, 0.9628], ["Ti", 0.6467, 0.2624, 0.7161], ["O", 0.732, 0.0026, 0.6721], ["O", 0.0618, 0.5845, 0.7418], ["O", 0.6519, 0.6352, 0.682], ["O", 0.7291, 0.1114, 0.7246], ["Si", 0.6659, 0.658, 0.6477], ["O", 0.3428, 0.66, 0.6334], ["O", 0.6165, 0.6562, 0.9192], ["O", 0.0474, 0.9995, 0.9657], ["O", 0.5899, 0.1487, 0.9032], ["O", 0.5568, 0.3026, 0.7955], ["Ti", 0.2843, 0.1413, 0.7268], ["Si", 0.5916, 0.0223, 0.6687], ["O", 0.5356, 0.3476, 0.9141], ["Ti", 0.0419, 0.6378, 0.6636], ["O", 0.1313, 0.7639, 0.7864], ["Ti", 0.4897, 0.4808, 0.7004], ["Ti", 0.5503, 0.9928, 0.8758], ["O", 0.8639, 0.2016, 0.963], ["O", 0.2833, 0.624, 0.7739], ["O", 0.854, 0.9032, 0.7124], ["O", 0.3121, 0.1763, 0.6376], ["Ti", 0.1134, 0.1449, 0.7808], ["O", 0.9614, 0.4902, 0.633], ["Ti", 0.9806, 0.9471, 0.8952], ["Si", 0.0465, 0.3993, 0.8803], ["O", 0.012, 0.7948, 0.8906], ["Ti", 0.1636, 0.1351, 0.6665], ["O", 0.3305, 0.162, 0.965], ["Si", 0.7983, 0.3364, 0.6532], ["Si", 0.6572, 0.823, 0.9271], ["O", 0.1844, 0.8625, 0.9638], ["Ti", 0.5529, 0.1402, 0.8065], ["Ti", 0.3547, 0.8351, 0.937], ["O", 0.6427, 0.4227, 0.712], ["O", 0.8135, 0.9217, 0.9122], ["O", 0.8977, 0.2787, 0.8642], ["O", 0.5248, 0.5165, 0.6329], ["O", 0.9986, 0.712, 0.6962], ["O", 0.5068, 0.0211, 0.9641], ["O", 0.7805, 0.204, 0.8062], ["O", 0.6587, 0.2003, 0.6757], ["O", 0.794, 0.6333, 0.963], ["Ti", 0.5015, 0.2665, 0.8736], ["O", 0.8754, 0.6872, 0.743], ["O", 0.5187, 0.9948, 0.6365], ["O", 0.8343, 0.2194, 0.6359], ["O", 0.2719, 0.25, 0.757], ["O", 0.4932, 0.4888, 0.9657], ["O", 0.4643, 0.5335, 0.7354], ["O", 0.3386, 0.2725, 0.6969], ["O", 0.8151, 0.666, 0.6345], ["Ti", 0.8552, 0.1428, 0.8372], ["O", 0.6854, 0.9872, 0.851], ["O", 0.1728, 0.3663, 0.8684], ["O", 0.1624, 0.5767, 0.6746], ["O", 0.134, 0.0584, 0.9174], ["O", 0.595, 0.0693, 0.7706], ["O", 0.1479, 0.341, 0.9643], ["O", 0.462, 0.1367, 0.7291], ["O", 0.0259, 0.1871, 0.8161], ["O", 0.5508, 0.8193, 0.749], ["O", 0.1547, 0.0061, 0.6944], ["Si", 0.1943, 0.7013, 0.7619], ["O", 0.9986, 0.0613, 0.8632], ["Ti", 0.6284, 0.5179, 0.9396], ["Ti", 0.1499, 0.7524, 0.8759], ["Ti", 0.8571, 0.0673, 0.7021], ["O", 0.0037, 0.4854, 0.9645], ["O", 0.538, 0.8676, 0.9147], ["O", 0.1016, 0.9984, 0.7476], ["O", 0.5274, 0.5818, 0.7959], ["Si", 0.1945, 0.0167, 0.9469], ["Si", 0.1893, 0.9003, 0.8089], ["O", 0.6792, 0.3532, 0.6335], ["O", 0.8714, 0.4435, 0.682], ["O", 0.137, 0.7886, 0.6368]]}, "structure_after_r2scan": {"lattice_angstrom": [[9.228, 5.328, 0.0], [-9.228, 5.328, 0.0], [0.0, 0.0, 45.712]], "sites_fractional": [["Si", 0.9943, 0.498, 0.5972], ["Si", 0.1621, 0.8251, 0.6016], ["Si", 0.0028, 0.0032, 0.6018], ["Si", 0.1688, 0.3396, 0.5999], ["Si", 0.3359, 0.6648, 0.5983], ["Si", 0.3287, 0.1668, 0.6024], ["Si", 0.5019, 0.4994, 0.5974], ["Si", 0.6658, 0.8281, 0.5996], ["Si", 0.5034, 0.9983, 0.6009], ["Si", 0.6652, 0.3349, 0.5984], ["Si", 0.8315, 0.6664, 0.5983], ["Si", 0.833, 0.174, 0.6007], ["C", 0.1664, 0.664, 0.5859], ["C", 0.332, 0.9976, 0.5894], ["C", 0.1658, 0.1696, 0.5869], ["C", 0.3348, 0.4994, 0.5848], ["C", 0.5012, 0.8331, 0.586], ["C", 0.4963, 0.3293, 0.5861], ["C", 0.6674, 0.6665, 0.5838], ["C", 0.833, 0.0024, 0.5888], ["C", 0.665, 0.1665, 0.5859], ["C", 0.831, 0.5011, 0.5842], ["C", 0.0007, 0.8348, 0.5871], ["C", 0.0005, 0.3339, 0.5856], ["Si", 0.1666, 0.6663, 0.5445], ["Si", 0.3329, 0.9995, 0.5459], ["Si", 0.1666, 0.1673, 0.5452], ["Si", 0.3334, 0.4994, 0.544], ["Si", 0.5005, 0.8333, 0.5446], ["Si", 0.4987, 0.3318, 0.5446], ["Si", 0.6669, 0.6667, 0.5436], ["Si", 0.8335, 0.0007, 0.5456], ["Si", 0.6661, 0.1662, 0.5446], ["Si", 0.8326, 0.5003, 0.5437], ["Si", 0.0004, 0.8339, 0.5451], ["Si", 0.0001, 0.3329, 0.5444], ["C", 0.1667, 0.5, 0.5308], ["C", 0.3333, 0.8333, 0.5308], ["C", 0.1667, 1.0, 0.5308], ["C", 0.3333, 0.3333, 0.5308], ["C", 0.5, 0.6667, 0.5308], ["C", 0.5, 0.1667, 0.5308], ["C", 0.6667, 0.5, 0.5308], ["C", 0.8333, 0.8333, 0.5308], ["C", 0.6667, 1.0, 0.5308], ["C", 0.8333, 0.3333, 0.5308], ["C", 0.0, 0.6667, 0.5308], ["C", 0.0, 0.1667, 0.5308], ["Si", 0.1667, 0.5, 0.4893], ["Si", 0.3333, 0.8333, 0.4893], ["Si", 0.1667, 1.0, 0.4893], ["Si", 0.3333, 0.3333, 0.4893], ["Si", 0.5, 0.6667, 0.4893], ["Si", 0.5, 0.1667, 0.4893], ["Si", 0.6667, 0.5, 0.4893], ["Si", 0.8333, 0.8333, 0.4893], ["Si", 0.6667, 1.0, 0.4893], ["Si", 0.8333, 0.3333, 0.4893], ["Si", 0.0, 0.6667, 0.4893], ["Si", 0.0, 0.1667, 0.4893], ["C", 0.1667, 0.6667, 0.4755], ["C", 0.3333, 0.0, 0.4755], ["C", 0.1667, 0.1667, 0.4755], ["C", 0.3333, 0.5, 0.4755], ["C", 0.5, 0.8333, 0.4755], ["C", 0.5, 0.3333, 0.4755], ["C", 0.6667, 0.6667, 0.4755], ["C", 0.8333, 0.0, 0.4755], ["C", 0.6667, 0.1667, 0.4755], ["C", 0.8333, 0.5, 0.4755], ["C", 0.0, 0.8333, 0.4755], ["C", 0.0, 0.3333, 0.4755], ["Si", 0.1667, 0.6667, 0.4342], ["Si", 0.3333, 0.0, 0.4342], ["Si", 0.1667, 0.1667, 0.4342], ["Si", 0.3333, 0.5, 0.4342], ["Si", 0.5, 0.8333, 0.4342], ["Si", 0.5, 0.3333, 0.4342], ["Si", 0.6667, 0.6667, 0.4342], ["Si", 0.8333, 0.0, 0.4342], ["Si", 0.6667, 0.1667, 0.4342], ["Si", 0.8333, 0.5, 0.4342], ["Si", 0.0, 0.8333, 0.4342], ["Si", 0.0, 0.3333, 0.4342], ["C", 1.0, 0.5, 0.4206], ["C", 0.1667, 0.8333, 0.4206], ["C", 0.0, 0.0, 0.4206], ["C", 0.1667, 0.3333, 0.4206], ["C", 0.3333, 0.6667, 0.4206], ["C", 0.3333, 0.1667, 0.4206], ["C", 0.5, 0.5, 0.4206], ["C", 0.6667, 0.8333, 0.4206], ["C", 0.5, 1.0, 0.4206], ["C", 0.6667, 0.3333, 0.4206], ["C", 0.8333, 0.6667, 0.4206], ["C", 0.8333, 0.1667, 0.4206], ["Si", 1.0, 0.5, 0.3792], ["Si", 0.1667, 0.8333, 0.3792], ["Si", 0.0, 0.0, 0.3792], ["Si", 0.1667, 0.3333, 0.3792], ["Si", 0.3333, 0.6667, 0.3792], ["Si", 0.3333, 0.1667, 0.3792], ["Si", 0.5, 0.5, 0.3792], ["Si", 0.6667, 0.8333, 0.3792], ["Si", 0.5, 1.0, 0.3792], ["Si", 0.6667, 0.3333, 0.3792], ["Si", 0.8333, 0.6667, 0.3792], ["Si", 0.8333, 0.1667, 0.3792], ["C", 0.1667, 0.6667, 0.3654], ["C", 0.3333, 0.0, 0.3654], ["C", 0.1667, 0.1667, 0.3654], ["C", 0.3333, 0.5, 0.3654], ["C", 0.5, 0.8333, 0.3654], ["C", 0.5, 0.3333, 0.3654], ["C", 0.6667, 0.6667, 0.3654], ["C", 0.8333, 0.0, 0.3654], ["C", 0.6667, 0.1667, 0.3654], ["C", 0.8333, 0.5, 0.3654], ["C", 0.0, 0.8333, 0.3654], ["C", 0.0, 0.3333, 0.3654], ["H", 0.1667, 0.6667, 0.342], ["H", 0.3333, 0.0, 0.342], ["H", 0.1667, 0.1667, 0.342], ["H", 0.3333, 0.5, 0.342], ["H", 0.5, 0.8333, 0.342], ["H", 0.5, 0.3333, 0.342], ["H", 0.6667, 0.6667, 0.342], ["H", 0.8333, 0.0, 0.342], ["H", 0.6667, 0.1667, 0.342], ["H", 0.8333, 0.5, 0.342], ["H", 0.0, 0.8333, 0.342], ["H", 0.0, 0.3333, 0.342], ["Si", 0.9999, 0.4985, 1.0], ["Si", 0.1662, 0.8352, 0.0001], ["Si", 0.0067, 0.9993, 0.9996], ["Si", 0.1647, 0.3345, 0.0003], ["Si", 0.3348, 0.6724, 0.9997], ["Si", 0.3333, 0.1681, 0.0012], ["Si", 0.4969, 0.4989, 0.0014], ["Si", 0.667, 0.8342, 0.9985], ["Si", 0.5018, 0.0034, 0.0001], ["Si", 0.6639, 0.332, 0.9996], ["Si", 0.8258, 0.6602, 0.9983], ["Si", 0.8379, 0.1708, 0.999], ["C", 0.1657, 0.668, 0.013], ["C", 0.3336, 0.0009, 0.0142], ["C", 0.1679, 0.1696, 0.014], ["C", 0.3317, 0.5026, 0.0131], ["C", 0.5028, 0.8367, 0.0133], ["C", 0.4995, 0.3332, 0.0144], ["C", 0.6648, 0.6674, 0.0134], ["C", 0.8365, 0.0011, 0.0115], ["C", 0.6693, 0.1682, 0.013], ["C", 0.8322, 0.4983, 0.0127], ["C", 0.9957, 0.8278, 0.0131], ["C", 0.0002, 0.3341, 0.0149], ["Si", 0.1662, 0.6669, 0.0547], ["Si", 0.3334, 1.0, 0.0552], ["Si", 0.1668, 0.1673, 0.0551], ["Si", 0.3327, 0.5006, 0.0549], ["Si", 0.5007, 0.834, 0.0548], ["Si", 0.4998, 0.3329, 0.0554], ["Si", 0.6667, 0.6672, 0.0547], ["Si", 0.834, 0.0002, 0.0541], ["Si", 0.6675, 0.1671, 0.0547], ["Si", 0.8331, 0.4996, 0.0545], ["Si", 0.9985, 0.8314, 0.0546], ["Si", 0.9997, 0.3332, 0.0554], ["C", 0.1667, 0.5, 0.0687], ["C", 0.3333, 0.8333, 0.0687], ["C", 0.1667, 1.0, 0.0687], ["C", 0.3333, 0.3333, 0.0687], ["C", 0.5, 0.6667, 0.0687], ["C", 0.5, 0.1667, 0.0687], ["C", 0.6667, 0.5, 0.0687], ["C", 0.8333, 0.8333, 0.0687], ["C", 0.6667, 1.0, 0.0687], ["C", 0.8333, 0.3333, 0.0687], ["C", 0.0, 0.6667, 0.0687], ["C", 0.0, 0.1667, 0.0687], ["Si", 0.1667, 0.5, 0.1102], ["Si", 0.3333, 0.8333, 0.1102], ["Si", 0.1667, 1.0, 0.1102], ["Si", 0.3333, 0.3333, 0.1102], ["Si", 0.5, 0.6667, 0.1102], ["Si", 0.5, 0.1667, 0.1102], ["Si", 0.6667, 0.5, 0.1102], ["Si", 0.8333, 0.8333, 0.1102], ["Si", 0.6667, 1.0, 0.1102], ["Si", 0.8333, 0.3333, 0.1102], ["Si", 0.0, 0.6667, 0.1102], ["Si", 0.0, 0.1667, 0.1102], ["C", 0.1667, 0.6667, 0.124], ["C", 0.3333, 0.0, 0.124], ["C", 0.1667, 0.1667, 0.124], ["C", 0.3333, 0.5, 0.124], ["C", 0.5, 0.8333, 0.124], ["C", 0.5, 0.3333, 0.124], ["C", 0.6667, 0.6667, 0.124], ["C", 0.8333, 0.0, 0.124], ["C", 0.6667, 0.1667, 0.124], ["C", 0.8333, 0.5, 0.124], ["C", 0.0, 0.8333, 0.124], ["C", 0.0, 0.3333, 0.124], ["Si", 0.1667, 0.6667, 0.1653], ["Si", 0.3333, 0.0, 0.1653], ["Si", 0.1667, 0.1667, 0.1653], ["Si", 0.3333, 0.5, 0.1653], ["Si", 0.5, 0.8333, 0.1653], ["Si", 0.5, 0.3333, 0.1653], ["Si", 0.6667, 0.6667, 0.1653], ["Si", 0.8333, 0.0, 0.1653], ["Si", 0.6667, 0.1667, 0.1653], ["Si", 0.8333, 0.5, 0.1653], ["Si", 0.0, 0.8333, 0.1653], ["Si", 0.0, 0.3333, 0.1653], ["C", 1.0, 0.5, 0.1789], ["C", 0.1667, 0.8333, 0.1789], ["C", 0.0, 0.0, 0.1789], ["C", 0.1667, 0.3333, 0.1789], ["C", 0.3333, 0.6667, 0.1789], ["C", 0.3333, 0.1667, 0.1789], ["C", 0.5, 0.5, 0.1789], ["C", 0.6667, 0.8333, 0.1789], ["C", 0.5, 1.0, 0.1789], ["C", 0.6667, 0.3333, 0.1789], ["C", 0.8333, 0.6667, 0.1789], ["C", 0.8333, 0.1667, 0.1789], ["Si", 1.0, 0.5, 0.2203], ["Si", 0.1667, 0.8333, 0.2203], ["Si", 0.0, 0.0, 0.2203], ["Si", 0.1667, 0.3333, 0.2203], ["Si", 0.3333, 0.6667, 0.2203], ["Si", 0.3333, 0.1667, 0.2203], ["Si", 0.5, 0.5, 0.2203], ["Si", 0.6667, 0.8333, 0.2203], ["Si", 0.5, 1.0, 0.2203], ["Si", 0.6667, 0.3333, 0.2203], ["Si", 0.8333, 0.6667, 0.2203], ["Si", 0.8333, 0.1667, 0.2203], ["C", 0.1667, 0.6667, 0.2341], ["C", 0.3333, 0.0, 0.2341], ["C", 0.1667, 0.1667, 0.2341], ["C", 0.3333, 0.5, 0.2341], ["C", 0.5, 0.8333, 0.2341], ["C", 0.5, 0.3333, 0.2341], ["C", 0.6667, 0.6667, 0.2341], ["C", 0.8333, 0.0, 0.2341], ["C", 0.6667, 0.1667, 0.2341], ["C", 0.8333, 0.5, 0.2341], ["C", 0.0, 0.8333, 0.2341], ["C", 0.0, 0.3333, 0.2341], ["H", 0.1667, 0.6667, 0.2575], ["H", 0.3333, 0.0, 0.2575], ["H", 0.1667, 0.1667, 0.2575], ["H", 0.3333, 0.5, 0.2575], ["H", 0.5, 0.8333, 0.2575], ["H", 0.5, 0.3333, 0.2575], ["H", 0.6667, 0.6667, 0.2575], ["H", 0.8333, 0.0, 0.2575], ["H", 0.6667, 0.1667, 0.2575], ["H", 0.8333, 0.5, 0.2575], ["H", 0.0, 0.8333, 0.2575], ["H", 0.0, 0.3333, 0.2575], ["O", 0.1419, 0.8055, 0.8398], ["O", 0.3126, 0.1698, 0.8667], ["O", 0.0184, 0.3506, 0.915], ["O", 0.3619, 0.5016, 0.6801], ["Ti", 0.1787, 0.2086, 0.8472], ["O", 0.6416, 0.3244, 0.9636], ["Ti", 0.5091, 0.1687, 0.9372], ["Ti", 0.9774, 0.8335, 0.7201], ["O", 0.6617, 0.7939, 0.6349], ["O", 0.7922, 0.3337, 0.7448], ["O", 0.3687, 0.8629, 0.8707], ["Si", 0.2629, 0.5182, 0.6564], ["O", 0.1793, 0.3677, 0.6363], ["O", 0.0219, 0.0157, 0.6376], ["O", 0.2134, 0.7207, 0.9144], ["Ti", 0.498, 0.9218, 0.7349], ["Ti", 0.7945, 0.1699, 0.7638], ["O", 0.5584, 0.1396, 0.8491], ["O", 0.5708, 0.4103, 0.8514], ["Ti", 0.5032, 0.4043, 0.814], ["O", 0.1279, 0.9884, 0.8032], ["Ti", 0.8929, 0.5294, 0.7241], ["O", 0.9337, 0.1195, 0.7577], ["O", 0.0761, 0.5418, 0.8709], ["O", 0.3285, 0.0089, 0.9253], ["O", 0.3051, 0.8169, 0.7415], ["Si", 0.0079, 0.341, 0.95], ["O", 0.3684, 0.9767, 0.8056], ["O", 0.0362, 0.1678, 0.6882], ["O", 0.3114, 0.3053, 0.8168], ["Ti", 0.4585, 0.617, 0.7654], ["O", 0.3398, 0.6975, 0.9643], ["O", 0.4824, 0.9192, 0.6939], ["O", 0.6654, 0.8347, 0.9628], ["Ti", 0.6351, 0.2397, 0.7168], ["O", 0.7379, 0.9973, 0.6725], ["O", 0.0586, 0.5615, 0.7416], ["O", 0.6489, 0.6222, 0.6821], ["O", 0.7195, 0.0911, 0.7245], ["Si", 0.6636, 0.6514, 0.6478], ["O", 0.3435, 0.6531, 0.6337], ["O", 0.6125, 0.6482, 0.9193], ["O", 0.0469, 0.9983, 0.9655], ["O", 0.5809, 0.1377, 0.903], ["O", 0.5576, 0.2822, 0.7962], ["Ti", 0.2756, 0.1197, 0.7261], ["Si", 0.5951, 0.0127, 0.6685], ["O", 0.5312, 0.3379, 0.9143], ["Ti", 0.0465, 0.6302, 0.6629], ["O", 0.1335, 0.7446, 0.7856], ["Ti", 0.4876, 0.4637, 0.7], ["Ti", 0.5492, 0.9812, 0.8765], ["O", 0.8618, 0.1971, 0.963], ["O", 0.2819, 0.6001, 0.7735], ["O", 0.8459, 0.8815, 0.7114], ["O", 0.311, 0.1711, 0.6379], ["Ti", 0.095, 0.1079, 0.7784], ["O", 0.9623, 0.4846, 0.633], ["Ti", 0.976, 0.9348, 0.8939], ["Si", 0.0461, 0.3831, 0.88], ["O", 0.0075, 0.7829, 0.8894], ["Ti", 0.1599, 0.1205, 0.6661], ["O", 0.3291, 0.1574, 0.9645], ["Si", 0.7964, 0.3269, 0.6535], ["Si", 0.6556, 0.8152, 0.9274], ["O", 0.1815, 0.8581, 0.9637], ["Ti", 0.555, 0.1202, 0.8073], ["Ti", 0.3521, 0.8302, 0.9374], ["O", 0.6374, 0.4026, 0.7112], ["O", 0.8111, 0.9118, 0.9116], ["O", 0.899, 0.2618, 0.8632], ["O", 0.5228, 0.5114, 0.6329], ["O", 0.0006, 0.6968, 0.6964], ["O", 0.5027, 0.0155, 0.964], ["O", 0.776, 0.1705, 0.8058], ["O", 0.6582, 0.1897, 0.6763], ["O", 0.7911, 0.6295, 0.9629], ["Ti", 0.5016, 0.2514, 0.8745], ["O", 0.8665, 0.6625, 0.7418], ["O", 0.5227, 0.9895, 0.6365], ["O", 0.8333, 0.2123, 0.636], ["O", 0.2561, 0.2226, 0.7576], ["O", 0.4899, 0.4848, 0.9657], ["O", 0.4597, 0.5047, 0.7361], ["O", 0.3347, 0.2558, 0.6973], ["O", 0.8129, 0.661, 0.6346], ["Ti", 0.8596, 0.1176, 0.8383], ["O", 0.6869, 0.9716, 0.8524], ["O", 0.1726, 0.3503, 0.8681], ["O", 0.1643, 0.5677, 0.6749], ["O", 0.1256, 0.0454, 0.9166], ["O", 0.5896, 0.048, 0.7698], ["O", 0.1465, 0.3363, 0.9644], ["O", 0.45, 0.1143, 0.7293], ["O", 0.0315, 0.1684, 0.8136], ["O", 0.5505, 0.7943, 0.7484], ["O", 0.1514, 0.9898, 0.6938], ["Si", 0.1941, 0.6784, 0.7613], ["O", 0.9932, 0.0498, 0.8613], ["Ti", 0.6258, 0.511, 0.9402], ["Ti", 0.1469, 0.7375, 0.8763], ["Ti", 0.8586, 0.053, 0.7033], ["O", 0.0031, 0.4803, 0.9641], ["O", 0.5364, 0.8606, 0.9152], ["O", 0.092, 0.97, 0.7471], ["O", 0.5422, 0.5733, 0.7957], ["Si", 0.1904, 0.0105, 0.9467], ["Si", 0.1928, 0.8798, 0.8085], ["O", 0.6784, 0.3459, 0.634], ["O", 0.8737, 0.4341, 0.6818], ["O", 0.1378, 0.7836, 0.6369]]}, "definitions": "The barrier for holes is the channel's valence edge less the insulator's, and that for electrons is the insulator's conduction edge less the channel's. By our own rule, the glass's valence edge passes over one filled level for every 20 anions, which in oxides usually puts it 0.2 to 0.7 eV under the highest, and with nitrogen can put it further. Its conduction edge passes over up to as many empty levels that are spread over fewer than ten atoms.", "run_times": ["r²SCAN and HSE06 on the channel's crystal (8 atoms): 8 s on 16 vCPUs (Intel Xeon).", "melt, quench and vibrations of the glass with PET-MAD, 6 runs (108 atoms): 1,566 to 6,342 s each on 4 vCPUs (AMD EPYC, Intel Xeon).", "r²SCAN relaxation of the glass in the DFT code, 6 runs (108 atoms): 240 to 844 s each on 16 vCPUs (AMD EPYC, Intel Xeon).", "levels of the glass in the DFT code, once with HSE06 and twice with dielectric-dependent PBE0, 6 runs (108 atoms): 323 to 597 s each on 16 vCPUs (AMD EPYC, Intel Xeon).", "melt and quench of the insulator on the channel with PET-MAD, 10 runs (279 atoms): 758 to 2,045 s each on 16 vCPUs (AMD EPYC, Intel Xeon).", "r²SCAN relaxation of the stack in the DFT code, 10 runs (375 atoms): 203 to 342 s each on 16 vCPUs (AMD EPYC, Intel Xeon)."]}